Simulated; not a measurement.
{"formula": "Sc6AlSn2", "space_group": "P-62m", "property": "magnetic ground state among collinear orders", "method": {"name": "r²SCAN", "program": "dft", "known_error": "On metals with no moment on V to Ni or in an f shell in our tests, it told rightly whether a magnet has a net moment or is an antiferromagnet in 4 of 7, gave moments to 7 of 18 that have no magnetic order, and made weak magnets' moments several times too large. Its competing phases and elements may have used any of our builds. Put on one zero, their energies agreed within 0.13 meV per atom in nine of ten, but about one magnetic run in fifty ended in another state."}, "notes": ["The moments are spins alone, and a site's is that within a sphere whose radius is about 0.4 of its atom's shortest bond.", "A label such as Sc1 counts that element's sites, in the structure's order.", "The values with spin–orbit coupling rest on a further run, with no atom moved and the spins started along c. All the others leave it out.", "The polarisation is averaged over about 0.1 eV.", "r²SCAN can give a metal moments that are too large, or that the real one lacks, and can choose the wrong order."], "caution": "Some of these results are doubtful; see the notes after them.", "structure": {"cell": {"a": 7.702, "c": 4.117}, "sites": [["Sc", "3f", 0.4061, 0, 0], ["Sc", "3g", 0.7527, 0, 0.5], ["Al", "1a", 0, 0, 0], ["Sn", "2d", "1/3", "2/3", 0.5]], "relaxed_in": "r²SCAN", "starting_structure": "a calculated one from the Alexandria database"}, "values": {"magnetic_order": "ferromagnetic", "kind_of_order_is_decided_in_this_method": true, "net_moment_μB_per_formula_unit": 5.03, "magnetisation_T": 0.28, "site_moments_μB": {"Sc1": 0.53, "Sc2": 0.42, "Al": -0.07, "Sn": -0.06}, "spin_polarisation_at_fermi_level_percent": 90, "with_spin_orbit": {"sizes_of_spin_moments_μB": {"Sc": {"from": 0.42, "to": 0.53}}, "net_spin_moment_μB_per_formula_unit": 5.03}, "without_it_on_the_same_k_points": {"sizes_of_spin_moments_μB": {"Sc": {"from": 0.42, "to": 0.53}}, "net_spin_moment_μB_per_formula_unit": 5.03}, "list_of_orders": [{"order": "parallel spins", "energy_meV_per_magnetic_atom": 0}, {"order": "spins opposed in 2/3 of the Sc1–Sc2 pairs at 3.37 Å, none at 3.42 Å and none of the Sc2–Sc2 pairs at 4.12 Å (0.3 μB on Sc)", "energy_meV_per_magnetic_atom": 31}, {"order": "parallel spins (0.2 to 0.5 μB on only 5/6 of the Sc)", "energy_meV_per_magnetic_atom": 34}]}, "ground_state": {"method": "r²SCAN", "program": "dft", "energy_above_hull_meV_per_atom": 35}, "notes_on_the_results": {"notes": ["By their coarse meshes of k-points, the list's energies can be several meV off.", "This is the lowest state found from 16 collinear starts. The list's distances and energies, per Sc, are from rougher runs with fewer k-points, on the structure relaxed from parallel spins. With the two compared states relaxed and with the full k-points, the best other state lies 30 meV per Sc higher. The list leaves out further states, from +39 up."]}}